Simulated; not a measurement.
{"formula": "MnPS3", "space_group": "C2/m", "property": "core-level binding energy in X-ray photoemission", "of": {"line": "S 2p3/2"}, "method": {"name": "HSE06 without the valence electrons' spin–orbit coupling, with a core electron taken out of one atom in a supercell of 50 atoms, and the valence electrons relaxed (ΔSCF)", "program": "dft", "known_error": "In our tests without moments, this calculation in HSE06 missed 25 measured lines of B to Ti by 0.45 eV on average, mostly on the low side."}, "notes": ["The spins were started in the crystal's antiferromagnetic order.", "Counted from the valence band's top, an energy tells as much of that top as of the atom's charge, and a spectrum that is counted from the Fermi level would lie higher.", "The sites of S are numbered as the structure lists them, and a value without a site is the mean over its atoms.", "The energies are the calculation's own, with no measured line to set their scale. In the supercell, the DFT code's search for a lower state of the electrons was off. Satellites, vibrations and surfaces are left out.", "The remaining notes are on the crystal's structure and ground state.", "Without a U, the gap in r²SCAN+rVV10 of a compound with moments on an open d shell can be several times too narrow.", "r²SCAN+rVV10 can choose the wrong magnetic order, or give one to a crystal that really has none."], "structure": {"cell": {"a": 6.03, "b": 10.45, "c": 6.781, "beta": 107.02}, "sites": [["Mn", "4g", 0, 0.1673, 0], ["P", "4i", 0.4438, 0, 0.8305], ["S", "4i", 0.2558, 0, 0.248], ["S", "8j", 0.2449, 0.3373, 0.2497]], "relaxed_in": "r²SCAN+rVV10", "starting_structure": "a calculated one from the Materials Project"}, "values": {"binding_energy_from_the_valence_band_top_eV": 160.84, "binding_energy_from_the_valence_band_top_by_site_eV": {"S1": 160.85, "S2": 160.84}, "counted_from": "the valence band's top"}, "ground_state": {"method": "r²SCAN+rVV10", "program": "dft", "energy_above_hull_meV_per_atom": 0, "magnetic_order": "antiferromagnetic"}, "notes_on_the_results": {"notes": ["The same calculation in plain r²SCAN gives a mean of 163.45 eV. Part of that difference is the core's own, and alike in all of the element's crystals.", "The hole leaves the supercell charged. The DFT code adds 0.33 eV for its periodic images, with the electrons' permittivity of 4.5 to 7.1 that it gives in PBEsol+U."]}, "run_times": {"this_property": ["HSE06 single point (10 atoms, 45 k-points, spin-polarised): 34 s on 16 vCPUs (AMD EPYC).", "PBEsol+U DFPT permittivity and Born charges with their ground state (10 atoms, 100 k-points, further k-points of its own for the field's response, spin-polarised): 46 s on 16 vCPUs (AMD EPYC).", "pydefect, image-charge correction: 2 s on 4 vCPUs (AMD EPYC).", "HSE06 ΔSCF core-level binding energy from a ground state and a core-hole run, 2 runs (50 atoms, 9 k-points, spin-polarised): 60 to 62 min each on 32 vCPUs (AMD EPYC).", "r²SCAN+rVV10 single point (10 atoms, 45 k-points, spin-polarised): 18 s on 4 vCPUs (AMD EPYC).", "r²SCAN single point (10 atoms, 45 k-points, spin-polarised): 11 s on 4 vCPUs (AMD EPYC).", "r²SCAN ΔSCF core-level binding energy from a ground state and a core-hole run, 2 runs (50 atoms, 9 k-points, spin-polarised): 2.0 to 2.4 min each on 16 vCPUs (AMD EPYC).", "Together these used 66 vCPU-hours."]}}